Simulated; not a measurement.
{"formula": "KLiPu2S4", "space_group": "Cmcm", "property": "relaxed structure and formation energy", "method": {"name": "r²SCAN", "program": "dft", "known_error": "On compounds of Pa to Cm in our tests, with or without rVV10, it missed over 50 measured formation enthalpies by 0.07 to 0.08 eV per atom and 147 volumes by 2.2% on average."}, "notes": ["A learned potential took the relaxation's first steps, and DFT finished it. No distortion of lower symmetry was looked for, except any that an order of spins or orbitals brings, so the crystal may be unstable against one.", "The values with spin–orbit coupling rest on a further run, with no atom moved and the spins started along c. All the others leave it out. With Pa to Cm we haven't tested the coupling's effect on the formation energy against measurement, and it can differ much between functionals and between programs.", "The hull is built from a list of measured and predicted phases of these elements, in the same method. Most of those were relaxed by a learned potential and then loosely by DFT, which in a few left the potential's cell as it was.", "In our tests the cohesive energies of Th to Cm missed by up to 1 eV per atom.", "The density takes Pu's mass number as 244.", "A label such as S1 counts that element's sites, in the structure's order.", "Our list of phases has no other structure of this formula, so none was compared.", "A partly filled 5f shell has several states in r²SCAN, and a calculation can end in one that is up to 0.1 eV per atom above the lowest, with another gap and another ranking of the magnetic orders.", "The moments on plutonium are the spins alone, without the orbital moment, which opposes the spin and is usually as large or larger. The real moments on plutonium, and their order, may be quite different, or they may vanish. With five 5f electrons plutonium's real moment is about 1 μB at most, and with six it is zero, so a larger spin here doesn't mean a larger real moment.", "Plutonium has no stable isotope, so this crystal is radioactive.", "r²SCAN can choose the wrong magnetic order, or give one to a crystal that really has none."], "caution": "Some of these results are doubtful; see the notes after them.", "values": {"formation_energy_eV_per_atom": -1.954, "energy_above_hull_meV_per_atom": 3, "cohesive_energy_eV_per_atom": 4.54, "band_gap_eV": 0.22, "gap_is_direct": false, "least_direct_gap_eV": 0.31, "density_g_per_cm3": 5.55, "volume_Å3_per_atom": 24.76, "magnetic_order": "ferromagnetic", "kind_of_order_is_decided_in_this_method": true, "net_moment_μB_per_formula_unit": 10.0, "formation_energy_with_spin_orbit_eV_per_atom": -1.932, "band_gap_with_spin_orbit_eV": 0.15, "dimensions_of_bonding": 3, "is_polar": false, "nearest_neighbours_Å": {"Li–S": 2.38, "Pu–S": 2.78, "K–S": 3.22}, "neighbours": {"K": "8 S (2 at 3.22, 4 at 3.38 and 2 at 3.82 Å) and 3 Li (1 at 3.73 and 2 at 3.75 Å) [1 more S at 4.39 Å]", "Li": "4 S (2 at 2.38 and 2 at 2.41 Å) [LiS₄ tetrahedron, angles 107 to 117°]", "Pu": "6 S at 2.78 to 2.86 Å [PuS₆ octahedron, angles 83 to 95°]", "S1": "4 Pu at 2.86 Å and 2 K at 3.82 Å", "S2": "2 Li at 2.41 Å (117° apart), 2 Pu at 2.80 Å and 2 K at 3.22 Å", "S3": "1 Li at 2.38 Å, 3 Pu (2 at 2.78 and 1 at 2.81 Å) and 2 K at 3.38 Å"}, "shortest_distances_of_other_pairs_Å": {"Li–Pu": 3.4, "Pu–Pu": 3.98}, "lowest_mixture_of_other_formulas": [{"formula": "KPuS2", "space_group": "R-3m", "share_of_atoms": 0.5, "formation_energy_eV_per_atom": -1.993, "structure_is_by_analogy": true}, {"formula": "Pu2S3", "space_group": "Pnma", "share_of_atoms": 0.312, "formation_energy_eV_per_atom": -2.167, "structure_is_by_analogy": true}, {"formula": "Li2S", "space_group": "Fm-3m", "share_of_atoms": 0.188, "formation_energy_eV_per_atom": -1.511, "structure_is_from": "the Materials Project"}], "energy_above_that_mixture_meV_per_atom": 3}, "structure": {"cell": {"a": 4.108, "b": 13.733, "c": 14.043}, "sites": [["K", "4c", 0, 0.1089, 0.25], ["Li", "4c", 0, 0.8371, 0.25], ["Pu", "8f", 0, 0.3683, 0.0595], ["S", "4a", 0, 0, 0], ["S", "4c", 0, 0.4284, 0.25], ["S", "8f", 0, 0.2588, 0.6091]], "relaxed_in": "r²SCAN", "before_relaxation": {"source": "a calculated one from the Alexandria database", "left_out_as_compressed": true, "compared_with": "the relaxed cell, which is over 3% larger"}}, "notes_on_the_results": {"notes": ["Through its 4 S, Li shares edges with 4 Pu, and corners with 2 Li (Li–S–Li 117°) and 2 Pu. Through its 6 S, Pu shares edges with 2 Li and 5 Pu, and corners with 1 Li and 3 Pu (Pu–S–Pu 146 to 180°). That count leaves out K.", "The formation energy is relative to bcc K, bcc Li, distorted δ-Pu (not its usual form, antiferromagnetic in r²SCAN, unlike the real metal) and orthorhombic S₈.", "The gap depends on the magnetic order: on the k-points of the final runs in r²SCAN, an order with opposed spins at +1.2 meV per Pu has a gap about 0.7 eV wider than the given order's.", "The band gap is indirect, from Γ to the zone-boundary point k = (0, 1, 0). Both edges of the gap belong to the majority spin. The least direct gap within one spin lies at Γ. r²SCAN puts the filled 5f levels of plutonium too high and the empty ones too low, so the real gap may be much wider than r²SCAN's. Here k is in the reciprocal axes of the conventional cell.", "Spin–orbit coupling changes the gap by at most a third, and on average narrows the direct gaps by under a third of the least one, so the bands are taken not to be inverted by it.", "A run with spin–orbit coupling can settle in several states, so it was started both afresh and from the saved density of a run without the coupling. The start from the density gives the values with the coupling, since it ended 27 meV per Pu atom below the fresh start, which had no gap, or one under 0.05 eV. These starts can't rule out a still lower state. Each run that read the density was on the DFT code, and its time includes a repeat of the run that saved it."]}, "run_times": {"relaxation_and_ground_state": ["The learned potential PET-OMat, first guess at the structure, which DFT may not use (16 atoms): 6 s on 4 vCPUs (AMD EPYC).", "r²SCAN single point, 4 runs (16 atoms, spin-polarised): from 90 s (24 k-points) to 3.3 min (48 k-points, light settings) on 4 vCPUs (Intel Xeon), summing to 9.6 min.", "r²SCAN single point, 12 runs (spin-polarised): from 27 s to 6.0 min (both of those: 32 atoms, 24 k-points, light settings) on 16 vCPUs (Intel Xeon), summing to 20 min.", "r²SCAN relaxation (16 atoms, 96 k-points, spin-polarised, 7 steps): 3.9 min on 16 vCPUs (Intel Xeon).", "r²SCAN single point with band energies, 3 runs (16 atoms, spin-polarised): from 54 s (40 k-points, bands at 14 k-points) to 2.5 min (96 k-points, bands at 84 k-points) on 16 vCPUs (Intel Xeon), summing to 5.2 min.", "r²SCAN+SOC single point with band energies, 3 runs (16 atoms, 40 k-points): from 5.8 min (bands at 14 k-points) to 17 min (with a search for the band edges over many further k-points) on 16 vCPUs (Intel Xeon), summing to 29 min.", "Together these used 16 vCPU-hours."]}}